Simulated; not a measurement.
{"formula": "YNi4ZnAl2", "space_group": "R-3m", "property": "plasma frequency and Fermi velocity", "method": {"name": "r²SCAN", "program": "The DFT code and BoltzTraP2 26.3.1", "known_error": "In our tests on 28 metals, its plasma frequencies missed the measured ones by 13% in the median and were mostly too high, most of all in the magnets Fe and FeSn, at 1.7 and 2.6 times the measured."}, "notes": ["BoltzTraP2 interpolated the bands from 213 irreducible k-points. The sums over the Fermi surface are at 300 K, without spin–orbit coupling. The plasma frequency is Drude's, unscreened. All electrons are taken to have one mean free path λ, which isn't calculated. Correlations that make electrons heavier are left out."], "values": {"plasma_frequency_eV": 4.7, "rms_fermi_velocity_1e5_m_per_s": 4.8, "resistivity_times_mean_free_path_1e-16_ohm_m2": 11.6, "lowest_plasma_frequency_eV": 3.69, "highest_plasma_frequency_eV": 5.13, "resistivity_times_mean_free_path_along_best_axis_1e-16_ohm_m2": 9.47, "resistivity_times_mean_free_path_along_worst_axis_1e-16_ohm_m2": 20.9}, "structure": {"cell": {"a": 4.019, "c": 24.376}, "sites": [["Y", "3a", 0, 0, 0], ["Ni", "6c", 0, 0, 0.1315], ["Ni", "6c", 0, 0, 0.405], ["Zn", "3b", 0, 0, 0.5], ["Al", "6c", 0, 0, 0.2374]], "relaxed_in": "r²SCAN", "starting_structure": "a calculated one from the Alexandria database"}, "ground_state": {"method": "r²SCAN", "program": "dft", "energy_above_hull_meV_per_atom": 90, "magnetic_order": "none"}, "notes_on_the_results": {"notes": ["The plasma frequency is 5.13 eV in the ab plane and 3.69 along c, with a root mean square of 4.70. On their own k-mesh, these sums have 0.52 states per eV and atom at the Fermi level.", "The resistivity times λ is 9.47 × 10⁻¹⁶ Ω m² in the ab plane and 20.9 along c, with a harmonic mean of 11.6."]}, "run_times": {"this_property": ["r²SCAN single point with band energies (8 atoms, 400 k-points, bands at 80 k-points): 11 s on 4 vCPUs (AMD EPYC).", "r²SCAN single point with band energies, 2 runs (8 atoms, 400 k-points): 8 s (bands at 213 k-points) and 11 s (bands at 320 k-points) on 16 vCPUs (AMD EPYC).", "BoltzTraP2, band interpolation and Boltzmann transport, 2 runs (8 atoms, 5 bands): 9 s (80 irreducible k-points) and 10 s (213 irreducible k-points) on 4 vCPUs (Intel Xeon).", "Together these used 7.1 vCPU-minutes."]}}